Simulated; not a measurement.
{"formula": "Cs2SO4", "space_group": "Pnma", "property": "point defect", "of": {"defect": "Cl on O's site", "site": ["O", "4c", 0.4376, 0.25, 0.5881]}, "method": {"name": "r²SCAN supercell at one k-point, searched from several starting structures in PBEsol, relaxed in VASP, given its energies by single points in our DFT code, corrected for its size, and set against HSE06's band edges", "program": "VASP 6.6.1 for the supercells' structures, with our DFT code for their energies, our DFT code for the band edges and the permittivity, and pydefect 0.10.1 for the correction", "known_error": "Twenty donors' levels were 0.15 eV from measured ones on average, but the seven deeper than 0.1 eV were 0.4 off and the worst 1.4; formation energies were 0.5 eV off for Schottky and Frenkel pairs, nearly all in halides, and a like calculation of neutral oxygen vacancies was 0.8 eV off. All those tests but the oxygen vacancies' had VASP's energies for the supercells, and not our DFT code's. The cells weren't relaxed again in our DFT code, which would usually change the energies only slightly. A capture's relaxation and emission peak are more sensitive to that."}, "notes": ["The remaining notes are on the crystal's structure and ground state.", "The gap in r²SCAN is typically 20 to 30% too narrow, by our tests."], "caution": "Some of these results are doubtful; see the notes after them.", "structure": {"cell": {"a": 8.279, "b": 6.259, "c": 10.962}, "sites": [["Cs", "4c", 0.0121, 0.25, 0.1982], ["Cs", "4c", 0.3264, 0.25, 0.9086], ["S", "4c", 0.2587, 0.25, 0.5828], ["O", "4c", 0.2026, 0.25, 0.4536], ["O", "4c", 0.4376, 0.25, 0.5881], ["O", "8d", 0.1949, 0.056, 0.6448]], "relaxed_in": "r²SCAN", "starting_structure": "a measured one from the Crystallography Open Database"}, "values": {"host_band_gap_eV": 7.02, "stable_charges": [1, 0, -1], "transition_levels": [{"charges": "+1/0", "above_valence_band_eV": 3.14, "below_conduction_band_eV": 3.88}, {"charges": "0/-1", "above_valence_band_eV": 3.59, "below_conduction_band_eV": 3.43}], "formation_energy_with_fermi_level_at_valence_band_top_eV": {"+1": -1.09, "0": 2.05, "-1": 5.63}, "formation_energy_with_fermi_level_in_mid_gap_eV": 2.05, "growth_for_these_energies": {"favours_the_defect": "most", "chemical_potentials_from_elements_at_0_K_eV": {"Cl": -1.2, "O": -1.93}, "in_equilibrium_with": ["Cl₂ gas at 1000 K and 1 bar", "elemental S", "solid CsCl from the Materials Project"]}, "unpaired_electrons": {"+1": 0, "0": 1, "-1": 0}, "capture_of_a_carrier": {"charge_before": -1, "captures": "hole", "zero_phonon_line_eV": 3.59, "relaxation_energy_eV": null, "mean_phonon_energy_meV": null, "huang_rhys_factor": null, "classical_barrier_to_nonradiative_capture_eV": null, "emission_peak_if_radiative_eV": null, "emission_width_at_300_K_eV": null}}, "ground_state": {"method": "r²SCAN", "program": "our DFT code", "energy_above_hull_meV_per_atom": 0, "magnetic_order": "none"}, "notes_on_the_results": {"notes": ["Charges from +1 to −1 were calculated, in a supercell of 56 atoms whose images lie 10.4 Å apart. There, at one mean-value k-point, away from Γ, VASP relaxed 13 defect structures with PBEsol, and then, with r²SCAN, the best at each charge that the defect held. A relaxation stops, often at its first step in the second functional, once it is predicted to gain under 4 meV more in the first or 8 meV in the second, and that gain is counted. One that runs out of steps may have up to 50 meV left. The size correction (after Kumagai and Oba) uses a static permittivity of 6.4 to 7.0 by axis. Of three sites it is on the one that is lowest at a charge of +1, by 0.16 and 0.20 eV in PBEsol. Its other charges were started only there, and on another site its levels may differ.", "Aligned by the mean electrostatic potential, HSE06's valence-band top lies 0.84 eV below r²SCAN's, and its conduction-band bottom 0.15 eV above r²SCAN's, whose gap is 6.03 eV with the supercell's settings. Unless it is said below, a deep level stays put while those edges move, so its depth changes by that edge's shift.", "The formation energies and levels are from single points in our DFT code with r²SCAN, at the same k-point, on the structures that VASP relaxed: the perfect cell's and the defect's at charges of +1, 0 and −1. The elements' energies are our DFT code's too, as the chemical potentials are. The structures, the spins, the orbitals that decide which states count and the relaxation that follows a capture are VASP's. So are r²SCAN's own gap and band edges above, and the energy by which the perfect crystal traps a carrier, which therefore compares only roughly with the energies here.", "At a charge of +1, it has 1 S at 2.10 Å, where O had 1 S at 1.48 Å, and lies 0.4 Å off the site. At a charge of 0, with one unpaired electron and 72% of the atoms' spin on one S, one Cl and one O, it has 1 S at 2.63 Å and 5 Cs at 3.06 to 3.54 Å, where O had 1 S at 1.48 Å and 5 Cs at 3.20 to 3.63 Å, and lies 0.7 Å off the site. At a charge of −1, it has 1 S at 2.94 Å, 5 Cs at 3.00 to 3.60 Å and 4 O at 3.15 to 3.43 Å, where O had 1 S at 1.48 Å, 2 O at 2.43 Å and 3 Cs at 3.20 to 3.38 Å, and lies 1.1 Å off the site, and one O atom has moved 0.8 Å away from the defect's site.", "At a charge of −1 the defect can capture a hole from the valence-band top, which frees 3.59 eV. The energy that the atoms then give to phonons is too sensitive to the small forces that were left on the initial structure, so it isn't given, and nor is what follows from it. Any error in HSE06's gap passes into these energies. The hole is taken from its band's edge, though by this method it first traps itself in this crystal, by 0.98 eV, which would lower the zero-phonon line by as much.", "Cl₂ and O₂ are taken as no richer than at 1000 K and 1 bar, and all else is at 0 K. With the Fermi level less than 1.09 eV above the valence-band top, or less than 1.39 eV below the conduction-band bottom, its energy is below zero, so it would form until it had pushed the Fermi level back. The supercell's shape and volume were held, and the strain around this Cl reaches its images, so the formation energies may be too high or too low.", "Only the nearest neighbours are listed, so longer bonds may be left out. HSE06 often makes so wide a gap too narrow, by a few tenths of an eV or, in the widest, by over 2 eV, so levels may lie further from one edge or both than is given, and one just inside the true gap may be missed. The edges' error also passes into the formation energies of charged states, and of those with a shallow or localised carrier.", "The remaining notes are on the crystal's structure and ground state.", "Learned potentials relaxed some other structures of this formula and put them higher, and DFT didn't calculate them, so one may still be lower."]}, "run_times": {"this_property": ["Our DFT code, r²SCAN single point (28 atoms, 24 k-points): 21 s on 4 vCPUs (Intel Xeon).", "Our DFT code, HSE06 single point with band energies (28 atoms, 12 k-points, bands at 1 k-point): 99 s on 16 vCPUs (Intel Xeon).", "Our DFT code, r²SCAN single point with band energies (28 atoms, 54 k-points, bands at 4 k-points): 9 s on 16 vCPUs (AMD EPYC).", "Our DFT code, r²SCAN DFPT Γ-point phonons, permittivity and Born charges with their ground state (28 atoms, 24 k-points, further k-points of its own for the field's response): 76 s on 16 vCPUs (AMD EPYC).", "pydefect, finite-size charge corrections, 13 runs: 2 to 4 s each on 4 vCPUs (AMD EPYC), summing to 39 s.", "Our DFT code, r²SCAN single point, 4 runs (56 atoms, 1 k-point): from 22 s (charged cell) to 46 s (spin-polarised) on 4 vCPUs (Intel Xeon), summing to 1.9 min.", "Its runs, timed or not, include those on the perfect crystal, and any on an element, but not those behind its hull of competing phases."]}}